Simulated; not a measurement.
{"formula": "CsYbS2", "space_group": "R-3m", "property": "electronic permittivity and Born charges", "method": {"name": "HSE06 perturbation theory, with the ions held, on the structure from r²SCAN+rVV10, in its magnetic order and averaged over that order's domains", "program": "dft", "known_error": "In our tests of HSE06 on 15 magnetic insulators, beside four in which it gave no value or didn't finish, the electronic permittivity was typically 6% from the measured one, and no crystal's mean error was much over 10%, except in two compounds of Eu, whose values were 20 and 51% too high."}, "notes": ["HSE06, or a U, can also open a gap in a crystal that is really a metal, and an insulator's response then doesn't apply to it.", "The structure's stability wasn't tested in HSE06.", "The remaining notes are on the crystal's structure and ground state.", "r²SCAN binds trivalent Yb too weakly, by about 0.6 eV for each Yb atom beyond its usual error, and divalent YbCl₂ by 0.4, in our tests against measurement. It also puts Yb's filled 4f levels too high, which narrows the gap of a compound of divalent Yb or closes it.", "r²SCAN+rVV10 can give a metal moments that are too large, or that the real one lacks, and can choose the wrong order."], "caution": "Some of these results are doubtful; see the notes after them.", "structure": {"cell": {"a": 4.036, "c": 23.775}, "sites": [["Cs", "3a", 0, 0, 0], ["Yb", "3b", 0, 0, 0.5], ["S", "6c", 0, 0, 0.2262]], "relaxed_in": "r²SCAN+rVV10", "starting_structure": "a calculated one from the Materials Project"}, "values": {"electronic_permittivity": null, "refractive_index": null, "principal_refractive_indices": null, "birefringence": null, "reflectance_below_the_gap": null, "electronic_polarisability_Å3_per_formula_unit": null, "electronic_permittivity_tensor": null, "born_charges_e": null}, "ground_state": {"method": "r²SCAN+rVV10", "program": "dft", "energy_above_hull_meV_per_atom": 0, "magnetic_order": "antiferromagnetic"}, "notes_on_the_results": {"notes": ["The numbers that follow are only as calculated, and are too unsure to count as results. The response to a field didn't converge with the k-points of our usual mesh, and a run on a finer one gave no result.", "Electronic permittivity ε∞, with the ions held: 4.71 in the plane of a and b and 4.18 along c, with a mean of 4.53. Well below the gap and above the vibrations, the mean gives a refractive index of 2.129, and the birefringence is 0.128, with the lower index for a field along c.", "Born charges in e, as means over directions: Cs +1.44 (principal values +1.10, +1.10 and +2.13), Yb +3.39 (principal values +1.94, +4.11 and +4.11), S −2.41 (principal values −2.60, −2.60 and −2.03).", "The crystal has no gap in r²SCAN+rVV10, and a separate run found one of 2.26 eV in HSE06. That gap is without spin–orbit coupling, which could narrow or close it.", "Where the gap without exact exchange is narrow or closed, as it is here, HSE06's electronic permittivity can be far off.", "The remaining notes are on the crystal's structure and ground state.", "With an open 4f shell on Yb, the crystal may really have a gap: in our tests r²SCAN left none in NaYbS₂, to which HSE06 gave 2.2 eV."]}, "run_times": {"this_property": ["HSE06 single point (8 atoms, 48 k-points, spin-polarised): 72 min on 16 vCPUs (Intel Xeon).", "HSE06 DFPT permittivity and Born charges with their ground state (8 atoms, 48 k-points, spin-polarised): 4.4 h on 32 vCPUs (Intel Xeon).", "PBEsol+U single point, 4 runs (8 atoms, spin-polarised): from 8 s (48 k-points) to 82 s (25 k-points, light settings) on 4 vCPUs, summing to 2.0 min.", "PBEsol+U single point (8 atoms, 432 k-points, spin-polarised): 36 s on 16 vCPUs (Intel Xeon).", "PBEsol+U search for the lowest filling of the orbitals, 2 runs (8 atoms, 15 k-points, spin-polarised, light settings): 13 to 34 s each on 4 vCPUs.", "PBEsol+U single point with band energies (8 atoms, 432 k-points, bands at 283 k-points, spin-polarised): 39 s on 16 vCPUs (Intel Xeon).", "HSE06 DFPT permittivity and Born charges with their ground state, unfinished (8 atoms, 162 k-points, spin-polarised): 10 h on 32 vCPUs (Intel Xeon).", "Together these used 482 vCPU-hours."]}}